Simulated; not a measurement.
{"formula": "Y3Co2Ni", "space_group": "P4/mmm", "property": "Bader charges", "method": {"name": "r²SCAN, with Bader's analysis of the density", "program": "our DFT code", "known_error": "In our tests on over 100 crystals, our DFT code's and VASP's mean charges of an element differed by 0.01 e in the median, and by about 0.3 e at most, in perchlorates, where our DFT code's match a calculation with all the electrons."}, "notes": ["A Bader charge is not an oxidation state: in a salt it's usually smaller, and in an alloy it also counts how the atoms share the space.", "Our own script averages the atoms' charges, and gives any maximum of the density on a bond between two like atoms of a non-metal or metalloid to those atoms.", "Electrons between the atoms, as in an electride, count as an atom's unless the density has a maximum there.", "The remaining notes are on the crystal's structure and ground state.", "r²SCAN puts the magnetic metals Cr, Fe and Co too low in energy beside many of their compounds, so one that has been made can seem unstable, most of all where that element is among its competing phases.", "r²SCAN can give a metal moments that are too large, or that the real one lacks, and can choose the wrong order."], "structure": {"cell": {"a": 3.389, "c": 10.1}, "sites": [["Y", "1a", 0, 0, 0], ["Y", "2g", 0, 0, 0.3331], ["Co", "2h", 0.5, 0.5, 0.1709], ["Ni", "1d", 0.5, 0.5, 0.5]], "relaxed_in": "r²SCAN", "starting_structure": "a calculated one from the Alexandria database"}, "values": {"mean_charges_e": {"Y": 1.45, "Co": -1.44, "Ni": -1.46}, "mean_basin_volumes_Å3": {"Y": 15.7, "Co": 23.0, "Ni": 22.8}}, "ground_state": {"method": "r²SCAN", "program": "our DFT code", "energy_above_hull_meV_per_atom": 25, "magnetic_order": "ferromagnetic"}, "run_times": {"this_property": ["Our DFT code, r²SCAN single point with Bader charges (6 atoms, 726 k-points, spin-polarised): 57 s on 4 vCPUs (AMD EPYC)."]}}